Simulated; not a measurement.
{"formula": "Ag2SnF7", "space_group": "C2/c", "property": "Bader charges", "method": {"name": "r²SCAN, with Bader's analysis of the density", "program": "our DFT code", "known_error": "In our tests on over 100 crystals, our DFT code's and VASP's mean charges of an element differed by 0.01 e in the median, and by about 0.3 e at most, in perchlorates, where our DFT code's match a calculation with all the electrons."}, "notes": ["Sites are numbered by element in the order of the structure's list, and are given only where an element's atoms differ by 0.05 e or more.", "A Bader charge is not an oxidation state: in a salt it's usually smaller, and in an alloy it also counts how the atoms share the space.", "Our own script averages the atoms' charges, and gives any maximum of the density on a bond between two like atoms of a non-metal or metalloid to those atoms.", "The values leave out spin–orbit coupling.", "The remaining notes are on the crystal's structure and ground state.", "r²SCAN can choose the wrong magnetic order, or give one to a crystal that really has none."], "caution": "The crystal's structure or ground state is in some doubt; see the notes after the results.", "values": {"mean_charges_e": {"Ag": 1.11, "Sn": 2.83, "F": -0.72}, "charges_of_unlike_sites_e": {"F1": -0.67, "F2": -0.73, "F3": -0.74, "F4": -0.72}, "mean_basin_volumes_Å3": {"Ag": 17.1, "Sn": 9.4, "F": 13.0}}, "structure": {"cell": {"a": 11.772, "b": 6.48, "c": 8.548, "beta": 124.18}, "sites": [["Ag", "8f", 0.1929, 0.0708, 0.2923], ["Sn", "4e", 0, 0.6336, 0.25], ["F", "4e", 0, 0.9729, 0.25], ["F", "8f", 0.1423, 0.2989, 0.0184], ["F", "8f", 0.1311, 0.3923, 0.3306], ["F", "8f", 0.1192, 0.2778, 0.6569]], "relaxed_in": "r²SCAN", "starting_structure": "a calculated one from the Alexandria database"}, "ground_state": {"method": "r²SCAN", "program": "our DFT code", "energy_above_hull_meV_per_atom": 28, "magnetic_order": "ferromagnetic", "kind_of_order_is_decided_in_this_method": false}, "notes_on_the_results": {"notes": ["The remaining notes are on the crystal's structure and ground state.", "The magnetic order is undecided, since the lowest states are too close to rank with confidence.", "The gap depends on the order: in r²SCAN and on the same k-points, another state, with opposed spins and no net moment, has a gap that is 0.06 eV wider.", "Without a U, the gap in r²SCAN of a compound with moments on an open d shell can be several times too narrow."]}, "run_times": {"this_property": ["Our DFT code, r²SCAN single point with Bader charges (20 atoms, 192 k-points, spin-polarised): 30 s on 16 vCPUs (AMD EPYC)."]}}